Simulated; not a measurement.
{"formula": "BaCu2F8", "space_group": "I422", "property": "band gap", "method": {"name": "HSE06, without phonons or spin–orbit coupling, but for the values that name the coupling", "program": "dft", "known_error": "In our one test on a compound with trivalent Cu, Ag or Au, the mixed-valent AgO, HSE06's gap was a few tenths of an eV narrower than the measured one, though it often overstates other metals' gaps between d levels."}, "notes": ["If this gap lies between the filled and the empty d levels of Cu, HSE06 may overstate it, since in pyrite it sets such levels over 1 eV farther apart than GW does (Zhang and Jiang, 2021, Front. Chem. 9, 747972).", "Coordinates of k are in the reciprocal axes of the conventional cell."], "structure": {"cell": {"a": 5.521, "c": 11.716}, "sites": [["Ba", "2a", 0, 0, 0], ["Cu", "4d", 0, 0.5, 0.25], ["F", "16k", 0.1582, 0.3388, 0.855]], "relaxed_in": "r²SCAN", "starting_structure": "a calculated one, made by putting other elements into a structure from the Materials Project or the Crystallography Open Database and relaxing it with the learned potential PET-OMat"}, "values": {"band_gap_eV": 4.07, "gap_type": "indirect", "valence_top_at": "zone-boundary point k = (0, 0, 1)", "conduction_bottom_at": "zone-boundary point k = (0.5, 0.5, 0)", "least_direct_gap_eV": 4.13, "least_direct_gap_at": "zone-boundary point k = (0.5, 0.5, 0)", "band_gap_with_spin_orbit_eV": 4.06}, "ground_state": {"method": "r²SCAN", "program": "dft", "energy_above_hull_meV_per_atom": 90, "band_gap_eV": 1.95, "magnetic_order": "none"}, "notes_on_the_results": {"notes": ["The gap with spin–orbit coupling is HSE06's, less the 0.01 eV that the coupling takes from the gap in r²SCAN on this structure.", "In hindsight, the test on AgO probably shows no error of HSE06's.", "The remaining notes are on the crystal's structure and ground state.", "Another structure of this formula, one built by analogy with a form of BaAu₂F₈, in space group I-4, lies 27 meV per atom below the crystal."]}, "run_times": {"this_property": ["HSE06 single point with band energies (11 atoms, 75 k-points, bands at 6 k-points): 23 s on 16 vCPUs (AMD EPYC).", "r²SCAN+SOC single point with band energies (11 atoms, 75 k-points, with a search for the band edges over many further k-points): 27 s on 16 vCPUs (AMD EPYC).", "Together these used 13 vCPU-minutes.", "Of these, the runs added for a study of the band edges with spin–orbit coupling (methods run: r²SCAN+SOC) used 7.2 vCPU-minutes.", "A calculation may also rest on runs that weren't added for it."]}}